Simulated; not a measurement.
{"formula": "Sc3Rh4", "space_group": "R-3", "property": "Bader charges", "method": {"name": "r²SCAN, with Bader's analysis of the density", "program": "our DFT code", "known_error": "In our tests on over 100 crystals, our DFT code's and VASP's mean charges of an element differed by 0.01 e in the median, and by about 0.3 e at most, in perchlorates, where our DFT code's match a calculation with all the electrons."}, "notes": ["Sites are numbered by element in the order of the structure's list, and are given only where an element's atoms differ by 0.05 e or more.", "A Bader charge is not an oxidation state: in a salt it's usually smaller, and in an alloy it also counts how the atoms share the space.", "Our own script averages the atoms' charges, and gives any maximum of the density on a bond between two like atoms of a non-metal or metalloid to those atoms.", "Electrons between the atoms, as in an electride, count as an atom's unless the density has a maximum there."], "values": {"mean_charges_e": {"Sc": 1.57, "Rh": -1.18}, "charges_of_unlike_sites_e": {"Rh1": -1.18, "Rh2": -0.6, "Rh3": -1.27}, "mean_basin_volumes_Å3": {"Sc": 9.9, "Rh": 20.6}}, "structure": {"cell": {"a": 11.866, "c": 5.518}, "sites": [["Sc", "18f", 0.0432, 0.2254, 0.193], ["Rh", "3a", 0, 0, 0], ["Rh", "3b", 0, 0, 0.5], ["Rh", "18f", 0.0482, 0.2451, 0.676]], "relaxed_in": "r²SCAN", "starting_structure": "a calculated one from the Alexandria database"}, "ground_state": {"method": "r²SCAN", "program": "our DFT code", "energy_above_hull_meV_per_atom": 24, "magnetic_order": "none"}, "run_times": {"this_property": ["Our DFT code, r²SCAN single point with Bader charges (14 atoms, 490 k-points): 21 s on 16 vCPUs (AMD EPYC)."]}}